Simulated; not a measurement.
{"formula": "TiFeIrSn", "space_group": "F-43m", "property": "optical response and colour of a metal", "method": {"name": "r²SCAN", "program": "dft", "known_error": "In our tests on 21 metals, its reflectance near 633 nm missed the measured one by 4 percentage points in the median, but by 19 to 28 in copper, TiN and AuAl₂, and in an earlier test by 38 in VN."}, "notes": ["The spectrum is that of independent particles, without local fields or spin–orbit coupling. The free electrons' damping isn't calculated, but taken as 0.1 eV. The transitions between bands are smeared by 0.1 eV, and their lifetimes, which would smooth peaks and dips, are left out.", "A reflectance is a flat surface's at normal incidence, and the colour is that of its mirror reflection in daylight. They and ε are means over polarisations. The film is free-standing and has that mean ε, and the sunlight is AM1.5G. The sphere is far smaller than the wavelength, and a value for a range is a mean over photon energy. The dip is the lowest clear local minimum from 390 to 750 nm, and its place is only rough.", "These are the figures of the magnetic order that is given, and can change much with that order. The plasma energy and colour can be far off if the moments are false. Its magnetic order, with its orbitals, has less symmetry than the structure, and so adds to any difference between polarisations. Domains, or warmth, would average that part out.", "The lowest plasmon is taken as the first energy at which ε₁ rises through zero with an ε₂ under 2, or under 5 if that zero is sharp. The strongest peak of energy loss can lie far higher. Over 8 eV ε₁ often grazes zero, so the plasmon can be many eV wide, and another zero could have counted. Its energy hasn't been tested against measurement.", "The remaining notes are on the crystal's structure and ground state.", "r²SCAN puts the magnetic metals Cr, Fe and Co too low in energy beside many of their compounds, so one that has been made can seem unstable, most of all where that element is among its competing phases.", "r²SCAN can give a metal moments that are too large, or that the real one lacks, and can choose the wrong order."], "caution": "The crystal's structure or ground state is in some doubt; see the notes after the results.", "structure": {"cell": {"a": 6.244}, "sites": [["Ti", "4a", 0, 0, 0], ["Fe", "4c", 0.25, 0.25, 0.25], ["Ir", "4d", 0.75, 0.75, 0.75], ["Sn", "4b", 0.5, 0.5, 0.5]], "relaxed_in": "r²SCAN", "starting_structure": "a calculated one from the Open Quantum Materials Database"}, "values": {"unscreened_plasma_energy_of_free_electrons_eV": 2.95, "polarisation_of_plasmon_and_onset": "in the direction in which the crystal conducts best", "lowest_plasmon_eV": 19.83, "interband_onset_eV": null, "reflectance_percent": {"450 nm": 50, "550 nm": 47, "633 nm": 49, "650 nm": 50}, "permittivity_at_633_nm": {"ε1": 7.8, "ε2": 20}, "dip_in_reflectance": {"wavelength_nm": 490, "reflectance_percent": 45}, "interband_ε2": {"0.5 eV": 47, "0.75 eV": 27, "1 eV": 18, "1.25 eV": 22, "1.5 eV": 23, "2 eV": 19, "3 eV": 21, "5 eV": 12}, "colour_CIELAB": {"L*": 74, "a*": 4, "b*": -2, "C*": 4}, "sunlight_absorbed_by_an_opaque_piece_percent": 49, "daylight_through_a_10_nm_film_percent": 24, "width_of_hyperbolic_range_eV": null, "absorption_of_a_small_sphere_in_water_um2_per_um3": {"400 to 700 nm": 9.9, "700 to 1350 nm": 4.3}, "mean_interband_ε2_from_800_to_2500_nm": 26}, "ground_state": {"method": "r²SCAN", "program": "dft", "energy_above_hull_meV_per_atom": 106, "magnetic_order": "antiferromagnetic"}, "notes_on_the_results": {"notes": ["The free electrons' plasma energy is 2.95 eV (3.1 along a, 3.1 along b and 2.6 along c). The plasmon is given for light polarised in the direction in which the crystal conducts best. That polarisation's ε₁ first rises through zero at 0.74 eV, but with an ε₂ of 28 that is too damped to count as a plasmon. The lowest zero that is sharp, or has little loss, is the plasmon at 19.83 eV.", "Up to 8 eV, the mean ε₂ of the transitions between bands has local peaks of 48 at 0.5 eV and 23 at 2.9 eV. For light polarised in the direction in which the crystal conducts best, the ε₂ of the transitions between bands is already over 1 at 0.3 eV, the lowest energy that is looked at, so no onset is given. A clear window, in which it stays under 1 just above the plasmon, is looked for only where the plasmon lies under 5 eV.", "At 633 nm, depending on the polarisation, the reflectance runs from 47 to 51%, a contrast of 4 points.", "The absorption of a small sphere of it in water has no strong, clear peak between 0.5 and 5 eV, but rises to 45 μm² per μm³ by 5 eV. The sphere's plasmon needs ε₁ near −3.5 and a small ε₂.", "From 0.3 eV, the lowest energy that is looked at, to 0.58 eV, ε₁ is negative for one polarisation and positive for another, and that is the widest of several such stretches. But to count as hyperbolic it has to be larger in size than ε₂ in both, and no such range is 0.05 eV wide. Within that stretch it comes nearest at 0.38 eV, where ε is −14 + 48i along a and 19 + 66i along c.", "The order of its spins splits polarisations that the structure makes alike, so its contrast between polarisations and any hyperbolic range may owe something to that order, and aren't given as values.", "The remaining notes are on the crystal's structure and ground state.", "In its magnetic order, a distortion strains the crystal by up to 0.9%, which is averaged out in the structure that is given."]}, "run_times": {"this_property": ["r²SCAN single point with independent-particle optics (8 atoms, 720 k-points, 180-point k-mesh for the optics, 128 bands, k·p interpolation between the k-points, spin-polarised): 4.0 min on 4 vCPUs (Intel Xeon)."]}}